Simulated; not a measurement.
{"formula": "Sr3Ta2O8", "space_group": "C2/c", "property": "surface energy and band edges", "of": {"face": "(1 1 -1)", "termination": "Sr (out of SrO), with O (out of SrO) at 0.20 Å and O at 0.57 Å beneath it as cut"}, "method": {"name": "r²SCAN on a slab, with HSE06 for the band edges that are marked so", "program": "dft", "known_error": "In our tests on ten faces, ionisation energies were on average 0.4 eV off in HSE06 and 0.8 in r²SCAN, and up to 1.1 and 1.7 too low (MgO), and seven faces' affinities 0.3 and 0.4 eV off on average, and up to 0.9 and 1.2; the surface energy is untested."}, "notes": ["The band edges are the crystal's own, and leave out the face's states in the gap.", "The cut isn't flat, but goes round some atoms.", "The cut breaks 12.2 Sr–O (2.50 to 2.55 Å) and 3.0 Ta–O (2.12 Å) bonds per nm², for the two new faces together.", "The slab is bare and stoichiometric. A learned potential (PET-OMat) chose its cut and starting positions, from which r²SCAN relaxed it, with its middle held. A reconstruction may have been missed.", "The values leave out spin–orbit coupling.", "The remaining notes are on the crystal's structure and ground state.", "In a wide-gap oxide of Ti, V, Nb, Ta, Mo or W, the gap in r²SCAN is typically 0 to 15% below the measured edge of absorption, by our tests."], "caution": "Some of these results are doubtful; see the notes after them.", "values": {"surface_energy_J_per_m2": 0.63, "ionisation_energy_eV": 4.93, "electron_affinity_eV": 0.47, "ionisation_energy_hse06_eV": 5.73, "electron_affinity_hse06_eV": 0.12, "gap_at_face_eV": 4.1, "empty_surface_states_below_conduction_bottom_eV": 0.35, "tensile_surface_stress_averaged_over_directions_N_per_m": 1.1, "outer_atoms_move_out_from_slab_middle_A": {"Sr": -0.2}}, "structure": {"cell": {"a": 9.883, "b": 9.081, "c": 9.608, "beta": 112.71}, "sites": [["Sr", "4e", 0, 0.2392, 0.25], ["Sr", "8f", 0.1845, 0.0535, 0.0028], ["Ta", "8f", 0.0669, 0.3571, 0.6227], ["O", "8f", -0.0468, 0.4498, 0.0867], ["O", "8f", 0.0554, 0.1774, 0.521], ["O", "8f", 0.1199, 0.2914, 0.846], ["O", "8f", 0.231, 0.0882, 0.2969]], "relaxed_in": "r²SCAN", "starting_structure": "a calculated one from the Materials Project", "slab": {"atoms": 78, "thickness_A": 18.1, "surface_cell": {"a": 6.71, "b": 10.03, "gamma": 77.5}}}, "ground_state": {"method": "r²SCAN", "program": "dft", "energy_above_hull_meV_per_atom": 68, "magnetic_order": "none"}, "notes_on_the_results": {"notes": ["The lowest of the face's empty states lies only 0.82 eV under the vacuum level, and so may reach well outside the face.", "The surface stress isn't converged with thickness: a thinner slab gives 0.8 N/m.", "The remaining notes are on the crystal's structure and ground state.", "The crystal's relaxation moved far from the starting structure."]}, "run_times": {"this_property": ["The learned potential PET-OMat, first guess at the structure, which DFT may not use (26 atoms): 14 s on 4 vCPUs (Intel Xeon).", "The learned potential PET-OMat, screening and relaxations of candidate slabs, 4 runs: from 3.0 min (at most 128 atoms, 1 face) to 16 min (at most 128 atoms, 15 faces) on 16 vCPUs (AMD EPYC), summing to 32 min.", "r²SCAN relaxation in a fixed cell, 2 runs (52 atoms, 6 k-points, cell with vacuum): 74 s (6 steps) and 5.5 min (7 steps) on 4 vCPUs (AMD EPYC).", "r²SCAN relaxation in a fixed cell, 6 runs (cell with vacuum): from 26 s (52 atoms, 9 k-points, 6 steps) to 3.7 min (156 atoms, 6 k-points, 7 steps) on 16 vCPUs, summing to 7.6 min.", "r²SCAN single point, 5 runs: from 12 s (26 atoms, 24 k-points) to 81 s (52 atoms, 9 k-points, cell with vacuum) on 4 vCPUs, summing to 3.2 min.", "r²SCAN single point, 12 runs: from 10 s (52 atoms, 4 k-points, cell with vacuum) to 2.2 min (156 atoms, 6 k-points, cell with vacuum) on 16 vCPUs (AMD EPYC), summing to 8.5 min.", "r²SCAN single point with band energies, 4 runs (cell with vacuum): from 58 s (78 atoms, 9 k-points, bands at 20 k-points) to 6.0 min (156 atoms, 6 k-points, bands at 17 k-points) on 16 vCPUs (AMD EPYC), summing to 8.9 min.", "r²SCAN single point with band energies, 2 runs (26 atoms, bands at 1 k-point): 11 s (12 k-points) and 11 s (18 k-points) on 4 vCPUs (AMD EPYC).", "HSE06 single point with band energies (26 atoms, 12 k-points, bands at 1 k-point): 16 s on 16 vCPUs (AMD EPYC).", "HSE06 single point, 4 runs (cell with vacuum): from 39 s (52 atoms, 4 k-points) to 2.4 min (104 atoms, 2 k-points) on 16 vCPUs (AMD EPYC), summing to 5.0 min.", "Together these used 17 vCPU-hours.", "These runs were for 4 cuts of its faces together."]}}